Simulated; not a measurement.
{"formula": "ZrCrMn", "space_group": "Imma", "property": "magnetocrystalline anisotropy and orbital moments", "method": {"name": "r²SCAN with spin–orbit coupling, in the projected form, by second variation, summed by tetrahedra, without the spins' canting", "program": "dft", "known_error": "On 20 ferromagnetic metals in our tests, given their measured structures and orders, it had the measured easy direction for 16 and the anisotropy constant within a factor of two for 10, but another order can reverse its sign. r²SCAN has no unique form for spins that can tilt. On 60 random magnets with small cells, in the DFT code but with smearing, older PAW data and coarser k-meshes, the spin–orbit part in its multicollinear form, which we trust less, differed from the projected form's by a median of 21%, and had the other sign for 6."}, "notes": ["In the calculated order, spins are opposed in all of the Cr–Mn pairs at 2.57 Å and in none of the Mn–Mn pairs at 2.62 Å. The real crystal's pattern can be another.", "The anisotropy is for 0 K, and includes the dipolar energy. We haven't tested the orbital moments against measurements.", "The remaining notes are on the crystal's structure and ground state.", "r²SCAN puts the magnetic metals Cr, Fe and Co too low in energy beside many of their compounds, so one that has been made can seem unstable, most of all where that element is among its competing phases.", "r²SCAN can give a metal moments that are too large, or that the real one lacks, and can choose the wrong order.", "r²SCAN's large moments on Cr or Mn made several metals' volumes over 5% too large in our tests."], "values": {"anisotropy_constant_MJ_per_m3": 0.61, "anisotropy_energy_meV_per_magnetic_atom": 0.095, "easy_axis": "a", "hard_axis": "c", "direction_is_clear_of_the_k_point_error": true, "orbital_moments_μB": {"spins along a": {"Zr": 0.004, "Cr": -0.028, "Mn": 0.005}, "spins along b": {"Zr": -0.007, "Cr": -0.021, "Mn": 0.003}}}, "structure": {"cell": {"a": 5.367, "b": 5.243, "c": 7.054}, "sites": [["Zr", "4e", 0, 0.25, 0.6254], ["Cr", "4c", 0.25, 0.25, 0.25], ["Mn", "4a", 0, 0, 0]], "relaxed_in": "r²SCAN", "starting_structure": "a calculated one from the Alexandria database"}, "ground_state": {"method": "r²SCAN", "program": "dft", "energy_above_hull_meV_per_atom": 48, "magnetic_order": "ferrimagnetic"}, "notes_on_the_results": {"notes": ["Spin–orbit coupling is added to the collinear state by second variation. In r²SCAN the spin moments within atomic spheres are Zr 0.06, Cr 2.77, Mn −3.12 μB. The magnetic atoms are taken to be those of Cr and Mn.", "The easiest direction is a. Spins along b cost 0.095 meV per magnetic atom more, and along c, the hardest, 0.159. The barrier between the first two is K = 0.61 MJ/m³, to within about 0.02 from the k-points and how they are summed.", "In meV per magnetic atom, the energy along b less that along a is made of +0.102 from spin–orbit coupling in second variation with smearing, +0.004 from removing the smearing and −0.011 from the dipolar fields between the atoms (without a sample's shape). Half the change in each element's spin–orbit energy is Zr +0.091, Cr +0.016, Mn −0.006. That splits what two elements cause together equally between them, and would add up to the first part if second order were exact.", "Orbital moments are means over a site's atoms, projected on orthogonalised (Löwdin) atomic orbitals, in second variation, and positive where parallel to the atom's spin.", "The dipolar part is summed over the spin density of the run without spin–orbit coupling. It leaves out each atom's field on itself, taking an atom to be all the points that lie nearest to it.", "In its projected form, r²SCAN sees the spin density only along the direction that is being tested, so a tilt of the spins away from that direction has no exchange field. Symmetry lets the spins cant when they lie along some of these directions. The projected form leaves out the energy of that canting, which can exceed the whole anisotropy, and reverse its sign.", "The finest k-mesh has 2,744 points. The directions' energies are summed on it by tetrahedra, which have no smearing but converge more slowly with the k-mesh. The density, the spin and orbital moments and the elements' shares have a Gaussian smearing of 0.1 eV. The PAW data and the cutoff, of 528 eV, are the defaults of the DFT code."]}, "run_times": {"this_property": ["r²SCAN single point (6 atoms, 7×7×7 k-mesh, spin-polarised): 27 s on 4 vCPUs (Intel Xeon).", "NumPy and SciPy, dipolar sum over the spin density: 4 s on 4 vCPUs (Intel Xeon).", "r²SCAN single point with force-theorem magnetic anisotropy, continued from the converged state (6 atoms, 7×7×7 k-mesh, 14×14×14 k-mesh for the non-self-consistent bands, spin-polarised): 4.1 min on 4 vCPUs (Intel Xeon).", "Together these used 19 vCPU-minutes."]}}